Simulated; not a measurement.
{"formula": "Rb2ZrF6", "space_group": "P-3m1", "property": "the optical frequencies, with the atoms that move in each", "method": {"name": "lattice dynamics at Γ, starting from the crystal as relaxed in LDA", "program": "our DFT code", "run_in": "LDA", "as_run": ["Our DFT code calculated the vibrations at Γ by perturbation theory in LDA, for the relaxed crystal."], "in_general": "The harmonic frequencies at the zone centre of the primitive cell are calculated in the ground state's own method and magnetic order, for a metal or an insulator. They leave out the longitudinal shift, anharmonicity and the rest of the zone, so they can't show that a crystal is stable. Against 15 or more crystals' measurements, r²SCAN's and HSE06's highest frequency was typically 2 or 3% off, more if soft. Our DFT code gives the force constants, or VASP the forces on displaced atoms, from which our own scripts take them. The scripts impose the crystal's symmetry and the acoustic sum rule, and find the modes."}, "notes": ["Our DFT code calculated the vibrations at Γ by perturbation theory in LDA, for the relaxed crystal."], "values": {"lowest_optical_vibration_at_Γ_in_cm⁻¹": 40, "highest_vibration_at_Γ_without_the_longitudinal_shift_in_cm⁻¹": 589}, "structure": {"cell": {"a": 5.951, "c": 4.594}, "sites": [["Rb", "2d", "1/3", "2/3", 0.2955], ["Zr", "1a", 0, 0, 0], ["F", "6i", 0.1626, 0.8374, 0.764]], "relaxed_in": "LDA", "starting_structure": "a measured one from the Crystallography Open Database"}, "notes_on_the_results": {"notes": ["Optical vibrations at Γ in cm⁻¹, each with the element that has the largest share of its kinetic energy: 40 (100% F), 82 (×2, 81% F), 84 (100% Rb), 94 (×2, 81% Rb), 98 (×2, 52% Rb), 100 (54% Rb), 144 (×2, 100% F), 148 (100% F), 151 (65% F), 210 (×2, 62% F), 226 (×2, 100% F), 247 (100% F), 478 (×2, 100% F), 505 (77% F), 515 (×2, 71% F), 589 (100% F). In a polar crystal these are the transverse frequencies.", "Each element's frequency in cm⁻¹, if one of its atoms moved in every primitive cell, all in step, with the other atoms held, as a root mean square over sites and directions: Rb 84, Zr 292 and F 307. The root mean square of all the frequencies at Γ, with the three acoustic ones as zero, is 272 cm⁻¹."]}, "run_times": {"this_calculation": ["Our DFT code, LDA DFPT Γ-point phonons with their ground state (9 atoms, 80 k-points): 31 s on 4 vCPUs (AMD EPYC)."]}}